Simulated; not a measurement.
{"formula": "Ti5Nb2", "space_group": "C2/c", "property": "optical response and colour of a metal", "method": {"name": "r²SCAN", "program": "dft", "known_error": "In our tests on 21 metals, its reflectance near 633 nm missed the measured one by 4 percentage points in the median, but by 19 to 28 in copper, TiN and AuAl₂, and in an earlier test by 38 in VN."}, "notes": ["The spectrum is that of independent particles, without local fields or spin–orbit coupling. The free electrons' damping isn't calculated, but taken as 0.1 eV. The transitions between bands are smeared by 0.1 eV, and their lifetimes, which would smooth peaks and dips, are left out.", "A reflectance is a flat surface's at normal incidence, and the colour is that of its mirror reflection in daylight. They and ε are means over polarisations. The film is free-standing and has that mean ε, and the sunlight is AM1.5G. The sphere is far smaller than the wavelength, and a value for a range is a mean over photon energy.", "The lowest plasmon is taken as the first energy at which ε₁ rises through zero with an ε₂ under 2, or under 5 if that zero is sharp. The strongest peak of energy loss can lie far higher. Over 8 eV ε₁ often grazes zero, so the plasmon can be many eV wide, and another zero could have counted. Its energy hasn't been tested against measurement."], "structure": {"cell": {"a": 17.006, "b": 5.309, "c": 5.451, "beta": 93.65}, "sites": [["Ti", "4e", 0, 0.1137, 0.25], ["Ti", "8f", 0.1439, 0.1077, 0.5196], ["Ti", "8f", 0.2143, 0.4027, 0.1655], ["Nb", "8f", 0.0722, 0.3723, 0.8809]], "relaxed_in": "r²SCAN", "starting_structure": "a calculated one from the Alexandria database"}, "values": {"unscreened_plasma_energy_of_free_electrons_eV": 2.73, "least_unscreened_plasma_energy_over_polarisations_eV": 2.64, "polarisation_of_plasmon_and_onset": "none, as they are those of the mean ε", "lowest_plasmon_eV": 9.93, "interband_onset_eV": null, "reflectance_percent": {"450 nm": 58, "550 nm": 59, "633 nm": 60, "650 nm": 60}, "permittivity_at_633_nm": {"ε1": -2.3, "ε2": 28}, "interband_ε2": {"0.5 eV": 93, "0.75 eV": 59, "1 eV": 50, "1.25 eV": 38, "1.5 eV": 33, "2 eV": 27, "3 eV": 19, "5 eV": 8.7}, "plasmonic_quality_−ε1/ε2_at_633_nm": 0.08, "colour_CIELAB": {"L*": 81, "a*": 1, "b*": 1, "C*": 1}, "sunlight_absorbed_by_an_opaque_piece_percent": 37, "daylight_through_a_10_nm_film_percent": 17, "width_of_hyperbolic_range_eV": 0.0, "absorption_of_a_small_sphere_in_water_um2_per_um3": {"400 to 700 nm": 12, "700 to 1350 nm": 4.0}, "mean_interband_ε2_from_800_to_2500_nm": 51}, "ground_state": {"method": "r²SCAN", "program": "dft", "energy_above_hull_meV_per_atom": 77, "magnetic_order": "none"}, "notes_on_the_results": {"notes": ["The free electrons' plasma energy is 2.73 eV (2.8 along b, 2.7 at 6° from a and 2.6 nearly perpendicular to the ab plane). With the transitions between bands, the lowest plasmon lies at 9.93 eV, where the mean ε₁ rises through zero and ε₂, with the free electrons' part, is 1.5.", "Up to 8 eV, the mean ε₂ of the transitions between bands has a local peak of 3.9 at 7.5 eV. It is already over 1 at 0.3 eV, the lowest energy that is looked at, so no onset is given. A clear window, in which it stays under 1 just above the plasmon, is looked for only where the plasmon lies under 5 eV.", "At 633 nm, by axis, ε is −9.8 + 31i at 30° from c, −0.35 + 23i along b and 3.3 + 30i at 33° from a. Depending on the polarisation, the reflectance runs from 56 to 67%, a contrast of 10 points by the unrounded values.", "The absorption of a small sphere of it in water has no strong, clear peak between 0.5 and 5 eV, but rises to 49 μm² per μm³ by 5 eV. The sphere's plasmon needs ε₁ near −3.5 and a small ε₂.", "From 1.15 eV to 2.37 eV, ε₁ is negative for one polarisation and positive for another. But to count as hyperbolic it has to be larger in size than ε₂ in both, and no such range is 0.05 eV wide. Within that stretch it comes nearest at 1.60 eV, where ε is −5.5 + 26i along b and 6.2 + 30i at 25° from a."]}, "run_times": {"this_property": ["r²SCAN single point with independent-particle optics (14 atoms, 240 k-points, 120-point k-mesh for the optics, 231 bands, k·p interpolation between the k-points): 1.8 min on 16 vCPUs (Intel Xeon)."]}}